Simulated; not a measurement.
{"material": "amorphous SiO₂/largely crystalline HfO₂ with an oxide layer of 50% In and 50% La, at 10.9×10¹⁴ cations/cm²", "family": "thinner and thicker dipole layers between amorphous silica and largely crystalline hafnia", "design": {"dopant": "In", "codopant": "La", "share": 50, "cations": 12}, "added_cations_1e14_per_cm2": {"In": 5.44, "La": 5.44}, "method": "Learned potentials made this structure. NEP89 quenched the two films, and PET-MAD relaxed them, and then, with every mass set to 25 u, melted the middle of the stack at 5000 K, held it at 3200 K for 4.5 ps, cooled it to 1400 K in 9 ps and then to 100 K, and relaxed it. r²SCAN at 500 eV (PAW, Γ point, dipole correction) then relaxed it for up to 12 steps, towards 0.12 eV/Å. Atoms tagged 0 stayed where the potentials put them, and those tagged 2 moved as one body. The undoped stacks' and crystalline oxides' values were calculated beforehand in the DFT code, with the same PAW files. A threshold shift is the vacuum step of a blank, which is the same stack with a layer of HfO₂, less this stack's. The blank's layer has as many cations as this one. What HSE06 adds to the blank is taken from a blank with eight. No cell was tested for whether bonds still join the silica to the hafnia.", "check_against_measurements": "At this dose the method failed its check. With La, Al and Y, mean shifts from the blank were 0.37 V off, where predicting no shift gives 0.29, though the three came out in the measured order. From the stack with no layer, which wasn't the check's zero, they were 0.20 V off. The measured values were interpolated or scaled from other doses, and the other elements and quantities are unchecked at this one. No measured shift was compared for In. Measured with La alone, in other stacks: −55 mV for each 10¹⁴/cm² (Suarez-Segovia et al., IEEE Electron Device Letters), and −0.35 V from a cap of unknown dose (Sato et al., VLSI Symposium 2008).", "limits": "There is no silicon channel, gate metal or fixed charge, and the layer was put at the interface by hand. The potentials have no explicit long-range electrostatics. PET-MAD's energies favour large dipoles more than r²SCAN's do, so it probably exaggerates differences between layers. The slab's free faces can set its gap. The melt's height is fixed by an assumed volume for each oxide, which the added thickness mostly repeats.", "note": "This is one small glass. Its step scatters from glass to glass by 0.6 to 1.2 V, depending on the layer, so only the mean of many is a prediction. A state's shares are as the DFT code divides it among the atoms, and another division would give other shares.", "zero_of_the_shifts": "The blank only adds HfO₂ to HfO₂, which should shift nothing, yet its vacuum step lies 0.41 ± 0.05 V from that of the stack with no layer, for an unknown cause. So the zero of these shifts is unsure by about that much, and those from the blank were mostly more negative than the measured ones.", "threshold_shift_of_all_cells_V": {"mean": -0.712, "standard_error": 0.066, "cells": 126, "mean_from_the_stack_with_no_layer": -0.309}, "r2SCAN": {"vacuum_step_hafnia_less_silica_eV": -1.518, "slab_gap_eV": 2.428, "highest_filled_state_shares": {"O": 0.94, "Si": 0.01, "Hf": 0.0, "La": 0.03, "In": 0.01}, "lowest_empty_state_shares": {"O": 0.57, "Si": 0.02, "Hf": 0.06, "La": 0.04, "In": 0.3}, "threshold_shift_V": -0.733, "largest_force_left_eV_per_angstrom": 0.079, "dopants": {"In": {"effective_coordination_number": 4.49, "oxygen_bond_angstrom": 2.109, "share_of_its_oxygens_on_Si": 0.33, "share_of_its_oxygens_on_Hf": 0.43}, "La": {"effective_coordination_number": 4.73, "oxygen_bond_angstrom": 2.383, "share_of_its_oxygens_on_Si": 0.32, "share_of_its_oxygens_on_Hf": 0.48}}, "Si_O_Si_bridges": 43, "oxygens_on_one_Si": 11, "O_O_bonds": 0}, "structure_from_the_learned_potentials": {"cell_angstrom": [10.5, 10.5, 31.0], "elements": "O O O O O Si Si Si Si O Si Si O O O O O O O O Si Si O O Si Si O O O O Si O O Si Si O O Si O O Si Si Si Si O Si O O O O O O Si Si O O O Si O O O O O Si O O O O O Si O O Hf O Hf Hf Hf Hf O O O O O O O O O O O Hf O O O O O O O O O O O O O O Hf Hf Hf O O O O O Hf Hf Hf O O O O O Hf Hf Hf Hf Hf Hf O Hf O Hf Hf O O O O O Hf Hf O O Hf O O O La O In In La O La O O O O O La O O O O In O In O La In In O La O O O O", "tags": "011010011110010011100101011000111100001111111011100001110000000000111001221111211121211221222121121212211212212121211212122122221122111121222112111111111111111111111111111111", "positions_angstrom": [[1.5, 6.109, 8.76], [6.21, 1.479, 14.868], [1.055, 10.006, 11.554], [9.453, 1.032, 5.433], [8.967, 9.268, 11.734], [4.208, 8.184, 6.438], [9.647, 2.476, 6.228], [7.858, 8.269, 12.38], [10.172, 9.599, 10.697], [3.887, 9.308, 11.297], [6.994, 3.958, 9.56], [3.072, 6.487, 8.627], [7.533, 4.379, 8.13], [2.041, 7.522, 11.752], [8.498, 3.562, 5.815], [2.8, 2.696, 7.752], [2.292, 1.692, 10.039], [2.266, 2.278, 12.598], [7.393, 8.904, 13.821], [9.347, 2.106, 7.791], [7.524, 4.675, 6.543], [8.998, 5.295, 11.663], [7.769, 8.031, 7.872], [3.017, 4.218, 10.856], [6.704, 9.218, 7.902], [0.061, 6.869, 9.151], [5.273, 3.846, 14.456], [3.265, 4.152, 5.668], [8.193, 6.123, 6.159], [9.105, 8.671, 5.632], [2.945, 2.614, 11.229], [4.568, 2.253, 11.166], [9.495, 0.371, 9.886], [5.423, 1.416, 10.065], [9.963, 10.041, 5.945], [0.976, 9.902, 5.425], [5.645, 8.907, 6.717], [2.952, 1.328, 8.617], [6.068, 0.229, 10.962], [10.482, 4.686, 12.025], [4.395, 5.143, 13.924], [2.37, 9.043, 12.019], [5.528, 2.724, 15.689], [4.341, 5.195, 10.811], [9.595, 6.016, 10.078], [2.338, 2.895, 6.196], [8.246, 4.571, 13.062], [3.83, 6.544, 10.082], [5.611, 4.665, 9.981], [3.351, 7.867, 7.792], [0.69, 3.065, 6.064], [9.98, 10.101, 7.567], [4.397, 5.188, 6.306], [5.439, 9.225, 10.747], [5.786, 8.908, 9.222], [6.301, 8.253, 11.714], [5.934, 4.643, 6.103], [2.359, 10.478, 6.04], [3.961, 5.355, 7.875], [3.424, 9.337, 5.618], [2.252, 0.192, 7.672], [2.692, 1.472, 5.446], [4.458, 0.77, 8.881], [8.807, 7.499, 6.765], [10.143, 7.243, 7.628], [4.354, 6.725, 5.691], [0.186, 8.377, 9.804], [8.071, 4.162, 10.721], [6.646, 2.346, 9.571], [9.003, 0.622, 8.348], [7.481, 0.161, 7.919], [7.077, 9.071, 16.826], [3.984, 5.03, 25.146], [5.134, 3.279, 25.571], [7.979, 8.562, 21.28], [5.508, 0.245, 20.22], [9.054, 9.39, 17.419], [0.668, 3.201, 19.715], [10.384, 3.288, 25.575], [1.483, 10.295, 21.953], [3.972, 7.038, 21.256], [1.535, 6.725, 21.909], [2.692, 3.286, 25.522], [9.206, 6.995, 21.338], [5.454, 5.03, 23.757], [4.574, 10.46, 18.4], [6.722, 6.818, 21.899], [5.453, 8.532, 23.754], [10.38, 10.287, 25.57], [5.344, 8.695, 17.672], [7.939, 10.286, 25.52], [7.981, 8.536, 23.563], [5.455, 1.533, 23.752], [2.011, 5.968, 16.968], [2.689, 10.283, 25.517], [9.959, 1.801, 20.643], [9.72, 3.241, 18.212], [2.733, 1.538, 23.562], [9.892, 4.54, 20.585], [2.731, 8.537, 23.558], [7.223, 1.338, 19.661], [5.131, 10.282, 25.567], [5.129, 6.78, 25.569], [4.434, 4.818, 20.181], [5.616, 6.49, 20.116], [1.319, 10.288, 24.044], [2.882, 1.382, 21.452], [7.982, 5.034, 23.565], [10.38, 6.784, 25.571], [10.407, 0.179, 18.266], [7.937, 6.789, 25.52], [2.794, 4.838, 13.965], [6.573, 3.282, 24.045], [8.187, 1.489, 21.489], [1.323, 3.289, 24.046], [9.865, 9.698, 15.51], [1.711, 0.515, 16.142], [7.984, 1.538, 23.564], [9.232, 10.135, 21.685], [7.941, 3.286, 25.522], [2.85, 5.195, 21.386], [3.982, 8.531, 25.143], [9.232, 8.535, 25.148], [8.218, 5.148, 21.418], [6.569, 6.782, 24.046], [9.235, 5.034, 25.149], [2.688, 6.787, 25.513], [3.987, 1.532, 25.146], [1.851, 2.952, 17.941], [0.164, 10.302, 20.214], [6.57, 10.283, 24.045], [0.204, 8.537, 23.758], [3.951, 10.026, 21.303], [7.316, 3.291, 21.888], [6.735, 10.4, 21.869], [4.525, 1.927, 20.558], [9.236, 1.537, 25.149], [2.622, 8.493, 21.472], [0.205, 1.541, 23.758], [2.733, 5.032, 23.56], [1.318, 6.786, 24.042], [1.415, 8.654, 19.881], [1.91, 3.265, 21.71], [0.203, 5.036, 23.756], [1.405, 8.34, 15.859], [9.034, 8.9, 19.503], [1.41, 5.871, 12.668], [1.13, 4.856, 15.5], [0.061, 6.724, 19.42], [6.451, 3.447, 16.825], [4.931, 8.642, 14.15], [0.72, 6.618, 14.483], [4.823, 5.366, 12.345], [0.399, 3.012, 15.205], [6.219, 8.636, 19.802], [1.822, 1.213, 19.766], [0.786, 1.124, 13.808], [8.427, 6.804, 12.172], [8.507, 1.049, 16.756], [1.826, 5.009, 19.671], [7.245, 5.401, 19.72], [7.781, 2.547, 18.048], [4.114, 2.522, 16.45], [0.112, 1.8, 16.886], [10.196, 7.774, 17.365], [3.612, 4.681, 17.896], [8.036, 0.168, 14.863], [3.003, 1.15, 17.612], [2.593, 9.418, 13.583], [7.273, 2.803, 12.794], [8.941, 1.362, 13.451], [4.051, 8.844, 16.195], [4.913, 6.824, 18.235], [4.745, 6.503, 14.689]]}, "structure_after_r2SCAN": {"cell_angstrom": [10.5, 10.5, 31.0], "elements": "O O O O O Si Si Si Si O Si Si O O O O O O O O Si Si O O Si Si O O O O Si O O Si Si O O Si O O Si Si Si Si O Si O O O O O O Si Si O O O Si O O O O O Si O O O O O Si O O Hf O Hf Hf Hf Hf O O O O O O O O O O O Hf O O O O O O O O O O O O O O Hf Hf Hf O O O O O Hf Hf Hf O O O O O Hf Hf Hf Hf Hf Hf O Hf O Hf Hf O O O O O Hf Hf O O Hf O O O La O In In La O La O O O O O La O O O O In O In O La In In O La O O O O", "tags": "011010011110010011100101011000111100001111111011100001110000000000111001221111211121211221222121121212211212212121211212122122221122111121222112111111111111111111111111111111", "positions_angstrom": [[1.5, 6.109, 8.76], [6.493, 1.473, 14.937], [1.132, 9.957, 11.566], [9.453, 1.032, 5.433], [9.046, 9.209, 11.713], [4.208, 8.184, 6.438], [9.647, 2.476, 6.228], [7.95, 8.227, 12.389], [10.243, 9.59, 10.69], [3.944, 9.236, 11.323], [7.006, 3.942, 9.562], [3.072, 6.487, 8.627], [7.533, 4.379, 8.13], [2.059, 7.45, 11.81], [8.498, 3.562, 5.815], [2.8, 2.696, 7.752], [2.299, 1.708, 10.038], [2.337, 2.228, 12.615], [7.528, 8.864, 13.844], [9.347, 2.106, 7.791], [7.524, 4.675, 6.543], [9.099, 5.286, 11.6], [7.769, 8.031, 7.872], [3.048, 4.22, 10.923], [6.704, 9.218, 7.902], [0.073, 6.882, 9.144], [5.545, 3.824, 14.424], [3.265, 4.152, 5.668], [8.193, 6.123, 6.159], [9.105, 8.671, 5.632], [2.975, 2.599, 11.238], [4.588, 2.24, 11.148], [9.53, 0.355, 9.882], [5.442, 1.408, 10.058], [9.963, 10.041, 5.945], [0.976, 9.902, 5.425], [5.645, 8.907, 6.717], [2.952, 1.328, 8.617], [6.089, 0.216, 10.948], [10.635, 4.723, 11.764], [4.614, 5.085, 13.885], [2.423, 8.964, 12.037], [5.817, 2.749, 15.695], [4.384, 5.178, 10.798], [9.525, 6.081, 10.025], [2.338, 2.895, 6.196], [8.54, 4.474, 13.04], [3.847, 6.526, 10.077], [5.597, 4.622, 9.911], [3.351, 7.867, 7.792], [0.69, 3.065, 6.064], [9.98, 10.101, 7.567], [4.397, 5.188, 6.306], [5.488, 9.202, 10.758], [5.805, 8.887, 9.229], [6.388, 8.266, 11.731], [5.934, 4.643, 6.103], [2.359, 10.478, 6.04], [3.961, 5.355, 7.875], [3.424, 9.337, 5.618], [2.252, 0.192, 7.672], [2.692, 1.472, 5.446], [4.458, 0.77, 8.881], [8.807, 7.499, 6.765], [10.143, 7.243, 7.628], [4.354, 6.725, 5.691], [0.268, 8.386, 9.778], [8.073, 4.182, 10.722], [6.685, 2.322, 9.573], [9.003, 0.622, 8.348], [7.481, 0.161, 7.919], [7.444, 9.143, 16.893], [4.356, 5.148, 25.233], [5.506, 3.397, 25.658], [8.32, 8.671, 21.368], [5.845, 0.336, 20.273], [9.422, 9.426, 17.528], [0.981, 3.291, 19.759], [10.756, 3.407, 25.662], [1.836, 10.416, 22.048], [4.311, 7.156, 21.312], [1.89, 6.842, 21.987], [3.064, 3.405, 25.609], [9.538, 7.093, 21.478], [5.826, 5.149, 23.844], [4.899, 10.514, 18.458], [7.057, 6.926, 21.984], [5.825, 8.65, 23.842], [10.752, 10.406, 25.657], [5.694, 8.772, 17.705], [8.31, 10.404, 25.607], [8.352, 8.654, 23.65], [5.827, 1.652, 23.839], [2.451, 5.956, 16.943], [3.061, 10.402, 25.604], [10.302, 1.913, 20.75], [10.031, 3.268, 18.285], [3.105, 1.657, 23.65], [10.214, 4.642, 20.64], [3.103, 8.656, 23.645], [7.564, 1.434, 19.731], [5.503, 10.401, 25.654], [5.5, 6.899, 25.657], [4.782, 4.934, 20.276], [5.96, 6.612, 20.19], [1.691, 10.407, 24.132], [3.232, 1.502, 21.527], [8.354, 5.153, 23.652], [10.752, 6.903, 25.658], [10.733, 0.244, 18.366], [8.309, 6.907, 25.608], [3.03, 4.715, 13.951], [6.944, 3.401, 24.132], [8.518, 1.601, 21.562], [1.694, 3.407, 24.134], [10.142, 9.634, 15.585], [2.01, 0.476, 16.214], [8.356, 1.656, 23.651], [9.57, 10.248, 21.773], [8.313, 3.404, 25.609], [3.187, 5.302, 21.454], [4.354, 8.65, 25.23], [9.604, 8.654, 25.235], [8.55, 5.249, 21.495], [6.94, 6.9, 24.133], [9.607, 5.153, 25.236], [3.06, 6.906, 25.6], [4.359, 1.65, 25.233], [2.164, 2.998, 17.971], [0.514, 10.413, 20.321], [6.942, 10.402, 24.132], [0.575, 8.656, 23.845], [4.309, 10.145, 21.391], [7.654, 3.4, 21.984], [7.074, 10.515, 21.944], [4.863, 2.023, 20.6], [9.608, 1.656, 25.236], [2.992, 8.616, 21.566], [0.577, 1.659, 23.846], [3.105, 5.151, 23.648], [1.689, 6.905, 24.129], [1.781, 8.785, 19.985], [2.268, 3.381, 21.809], [0.575, 5.155, 23.843], [1.67, 8.217, 15.866], [9.384, 8.964, 19.614], [1.55, 5.715, 12.695], [1.529, 4.739, 15.585], [0.422, 6.836, 19.6], [6.739, 3.486, 16.83], [5.08, 8.594, 14.104], [0.958, 6.458, 14.549], [4.963, 5.36, 12.299], [0.665, 2.961, 15.249], [6.566, 8.743, 19.874], [2.148, 1.332, 19.862], [0.995, 0.998, 13.905], [8.468, 6.743, 12.208], [8.826, 1.064, 16.82], [2.174, 5.082, 19.733], [7.578, 5.504, 19.803], [8.088, 2.595, 18.052], [4.403, 2.571, 16.472], [0.425, 1.817, 16.96], [10.577, 7.81, 17.503], [4.0, 4.728, 17.98], [8.246, 0.06, 14.994], [3.32, 1.182, 17.624], [2.676, 9.348, 13.603], [7.58, 2.695, 12.823], [9.174, 1.204, 13.541], [4.426, 8.878, 16.217], [5.266, 6.914, 18.3], [4.927, 6.451, 14.657]]}, "run_times": ["melt and quench of 2 cells with the learned potential PET-MAD, 64 runs (174 atoms): 2,218 to 4,965 s each on 4 vCPUs (AMD EPYC, Intel Xeon).", "r²SCAN relaxation, 128 runs (174 atoms): 149 to 1,180 s each on 16 vCPUs (AMD EPYC, Intel Xeon).", "HSE06 single point, 4 runs (174 atoms): 470 to 795 s each on 16 vCPUs (AMD EPYC, Intel Xeon)."]}